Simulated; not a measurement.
{"material": "amorphous SiO₂/largely crystalline HfO₂ with an oxide layer of 75% Ta and 25% Ba", "family": "dipole layers between amorphous silica and largely crystalline hafnia", "design": {"dopant": "Ta", "codopant": "Ba", "share": 25}, "added_cations_1e14_per_cm2": {"Ba": 1.81, "Ta": 5.44}, "method": "Learned potentials made this structure. NEP89 quenched the two films, and PET-MAD relaxed them, and then, with every mass set to 25 u, melted the middle of the stack at 5000 K, held it at 3200 K for 4.5 ps, cooled it to 1400 K in 9 ps and then to 100 K, and relaxed it. r²SCAN at 500 eV (PAW, Γ point, dipole correction) then relaxed it for up to 12 steps, towards 0.12 eV/Å. Atoms tagged 0 stayed where the potentials put them, and those tagged 2 moved as one body. The undoped stacks' and crystalline oxides' values were calculated beforehand in the DFT code, with the same PAW files. A threshold shift is the vacuum step of a blank, which is the same stack with a layer of HfO₂, less this stack's.", "check_against_measurements": "This method missed its check: for six elements, differences between mean shifts were 0.32 V off, where 0.25 was allowed and predicting no change gives 0.44. That supports a large change's direction, and not its size. The other quantities are unchecked. No measured shift was compared for Ba.", "limits": "There is no silicon channel, gate metal or fixed charge, and the layer was put at the interface by hand. The potentials have no explicit long-range electrostatics. PET-MAD's energies favour large dipoles more than r²SCAN's do, so it probably exaggerates differences between layers. The slab's free faces can set its gap. The melt's height is fixed by an assumed volume for each oxide, which the added thickness mostly repeats.", "note": "This is one small glass. Its step scatters from glass to glass by 0.6 to 1.2 V, depending on the layer, so only the mean of many is a prediction. A state's shares are as the DFT code divides it among the atoms, and another division would give other shares.", "zero_of_the_shifts": "The blank only adds HfO₂ to HfO₂, which should shift nothing, yet its vacuum step lies 0.26 ± 0.05 V from that of the stack with no layer, for an unknown cause. So the zero of these shifts is unsure by about that much, and those from the blank were mostly more negative than the measured ones.", "threshold_shift_of_all_cells_V": {"mean": -0.51, "standard_error": 0.082, "cells": 127, "mean_from_the_stack_with_no_layer": -0.246}, "r2SCAN": {"vacuum_step_hafnia_less_silica_eV": -1.345, "slab_gap_eV": 3.78, "highest_filled_state_shares": {"O": 0.94, "Si": 0.05, "Hf": 0.0, "Ta": 0.0, "Ba": 0.01}, "lowest_empty_state_shares": {"O": 0.33, "Si": 0.01, "Hf": 0.05, "Ta": 0.61, "Ba": 0.0}, "threshold_shift_V": -0.512, "largest_force_left_eV_per_angstrom": 0.089, "dopants": {"Ba": {"effective_coordination_number": 3.84, "oxygen_bond_angstrom": 2.588, "share_of_its_oxygens_on_Si": 0.38, "share_of_its_oxygens_on_Hf": 0.38}, "Ta": {"effective_coordination_number": 4.49, "oxygen_bond_angstrom": 1.896, "share_of_its_oxygens_on_Si": 0.18, "share_of_its_oxygens_on_Hf": 0.45}}, "Si_O_Si_bridges": 45, "oxygens_on_one_Si": 6, "O_O_bonds": 0}, "structure_from_the_learned_potentials": {"cell_angstrom": [10.5, 10.5, 30.0], "elements": "O O Si O Si O O O O O Si Si O O O O O O O Si O O Si O O O O O Si O O O O Si O Si O Si O O Si O O O Si O O O Si O Si Si Si Si Si O O O O O O O O O Si Si Si Si O Si O Si Hf O O O Hf Hf O O O O O O Hf Hf O O O O O O O O O O O O O O O Hf Hf O O Hf Hf O O Hf Hf O O O Hf O O Hf Hf Hf O Hf O O O O O Hf O O Hf Hf O Hf O O O O Hf Hf O O Hf Hf O O Ta O O Ta Ta O O Ta O O Ta O Ba Ta O O Ba O O O O O O", "tags": "0001001101111000001110110011010100000101011001001011111111001111100000001122122121212221211112212222221121111222212211221121211222112111121211121111111111111111111111111", "positions_angstrom": [[3.497, 2.172, 6.434], [4.709, 10.22, 8.761], [0.591, 2.062, 8.796], [7.326, 2.473, 9.56], [2.102, 1.363, 6.444], [1.678, 7.81, 5.336], [0.521, 2.062, 10.421], [3.11, 3.54, 11.359], [9.574, 1.588, 8.452], [8.694, 0.292, 10.519], [6.816, 3.971, 9.905], [9.206, 5.091, 11.585], [5.646, 4.086, 11.022], [1.025, 2.388, 5.779], [9.637, 4.157, 6.527], [4.038, 8.484, 5.988], [7.383, 0.137, 8.403], [5.687, 0.768, 6.594], [4.909, 8.11, 10.924], [4.218, 4.721, 11.621], [9.944, 6.256, 10.705], [10.448, 8.305, 9.069], [4.595, 1.011, 9.77], [8.155, 4.565, 10.524], [1.365, 6.654, 7.717], [8.922, 6.267, 8.148], [8.138, 8.097, 9.999], [2.387, 7.942, 10.005], [2.509, 8.99, 6.094], [9.778, 8.888, 11.971], [2.26, 10.498, 5.569], [3.162, 1.063, 10.58], [4.19, 7.248, 8.365], [8.236, 1.189, 9.271], [9.948, 6.637, 5.801], [6.011, 10.142, 7.735], [7.526, 5.428, 6.107], [3.908, 7.28, 9.952], [5.747, 3.474, 6.509], [6.512, 5.454, 14.983], [4.978, 2.168, 7.048], [8.317, 5.536, 12.873], [10.241, 3.932, 12.066], [4.911, 2.234, 8.692], [9.001, 5.64, 6.656], [6.202, 7.229, 13.108], [5.216, 6.1, 6.469], [1.629, 1.094, 7.993], [0.083, 2.34, 11.992], [0.963, 3.523, 8.156], [5.802, 8.518, 12.227], [9.333, 7.155, 9.455], [5.435, 0.751, 12.666], [2.97, 2.063, 11.905], [7.314, 6.318, 13.858], [3.804, 5.792, 10.464], [4.102, 5.25, 13.097], [1.532, 1.839, 12.648], [6.573, 4.87, 8.562], [2.074, 9.091, 7.647], [6.685, 1.262, 13.588], [5.642, 0.936, 11.032], [9.476, 1.466, 12.799], [4.101, 1.632, 12.993], [8.53, 9.281, 11.11], [6.244, 4.941, 6.955], [4.938, 7.596, 6.997], [1.471, 7.997, 8.642], [6.199, 8.6, 7.269], [1.042, 6.544, 6.118], [1.518, 5.007, 5.834], [0.704, 3.779, 6.554], [9.924, 9.678, 20.535], [4.494, 2.821, 20.333], [6.426, 6.612, 22.849], [9.926, 4.089, 22.659], [6.396, 3.752, 20.466], [8.175, 5.497, 23.141], [8.171, 9.376, 24.594], [6.982, 10.227, 18.562], [6.425, 4.088, 22.657], [9.822, 0.514, 19.07], [2.925, 6.612, 22.85], [8.078, 0.077, 21.052], [4.674, 5.498, 23.141], [1.174, 0.25, 23.126], [8.178, 6.937, 24.661], [8.102, 5.238, 21.01], [9.924, 1.369, 22.841], [4.775, 10.305, 21.037], [4.713, 5.256, 20.98], [6.398, 5.142, 18.943], [2.962, 5.386, 19.001], [4.672, 9.377, 24.598], [4.675, 6.936, 24.664], [3.429, 8.938, 16.369], [6.422, 9.34, 22.645], [4.673, 4.123, 24.61], [9.925, 6.615, 22.839], [4.673, 1.681, 24.655], [9.925, 9.343, 22.643], [6.426, 8.087, 24.231], [4.648, 6.623, 19.36], [3.086, 0.519, 19.044], [2.925, 9.338, 22.644], [8.072, 6.532, 19.35], [9.918, 4.063, 20.537], [1.017, 2.837, 20.431], [8.1, 4.485, 16.998], [1.174, 5.497, 23.14], [9.925, 8.085, 24.226], [1.176, 4.124, 24.612], [1.174, 1.681, 24.657], [1.214, 5.356, 21.024], [2.925, 8.086, 24.232], [2.924, 1.364, 22.839], [9.97, 5.644, 19.156], [4.388, 2.132, 18.308], [9.925, 2.831, 24.239], [6.424, 2.83, 24.237], [1.686, 7.296, 17.45], [1.219, 1.41, 18.798], [8.173, 4.123, 24.613], [0.598, 4.938, 16.077], [2.923, 4.088, 22.656], [9.895, 8.751, 16.954], [10.215, 2.718, 17.92], [4.673, 0.248, 23.125], [1.17, 6.936, 24.661], [6.424, 1.364, 22.843], [8.082, 1.43, 18.408], [2.814, 3.963, 20.429], [8.174, 1.681, 24.659], [2.966, 9.549, 20.455], [4.742, 8.813, 18.897], [1.299, 8.532, 14.787], [3.091, 7.542, 20.278], [1.173, 9.376, 24.597], [1.36, 6.672, 19.325], [8.174, 0.251, 23.126], [0.918, 8.56, 19.747], [6.343, 7.408, 20.201], [6.513, 9.411, 20.384], [2.924, 2.83, 24.235], [4.835, 0.795, 16.899], [5.028, 3.723, 16.923], [8.272, 8.421, 16.102], [7.138, 9.344, 11.948], [6.348, 2.384, 18.867], [9.776, 3.796, 16.45], [1.339, 8.948, 16.543], [2.574, 2.946, 18.443], [1.306, 0.268, 17.08], [4.998, 9.49, 17.129], [8.665, 8.231, 20.06], [1.266, 0.181, 20.983], [6.228, 5.104, 16.864], [7.965, 1.536, 16.391], [2.959, 5.854, 15.338], [8.389, 1.262, 14.495], [9.559, 2.814, 14.884], [7.713, 7.099, 17.41], [1.505, 9.352, 12.409], [6.442, 9.03, 16.01], [8.384, 7.235, 14.698], [4.984, 6.505, 17.267], [8.745, 10.006, 14.855], [8.37, 2.87, 20.085], [4.942, 9.697, 12.99]]}, "structure_after_r2SCAN": {"cell_angstrom": [10.5, 10.5, 30.0], "elements": "O O Si O Si O O O O O Si Si O O O O O O O Si O O Si O O O O O Si O O O O Si O Si O Si O O Si O O O Si O O O Si O Si Si Si Si Si O O O O O O O O O Si Si Si Si O Si O Si Hf O O O Hf Hf O O O O O O Hf Hf O O O O O O O O O O O O O O O Hf Hf O O Hf Hf O O Hf Hf O O O Hf O O Hf Hf Hf O Hf O O O O O Hf O O Hf Hf O Hf O O O O Hf Hf O O Hf Hf O O Ta O O Ta Ta O O Ta O O Ta O Ba Ta O O Ba O O O O O O", "tags": "0001001101111000001110110011010100000101011001001011111111001111100000001122122121212221211112212222221121111222212211221121211222112111121211121111111111111111111111111", "positions_angstrom": [[3.497, 2.172, 6.434], [4.709, 10.22, 8.761], [0.591, 2.062, 8.796], [7.314, 2.457, 9.536], [2.102, 1.363, 6.444], [1.678, 7.81, 5.336], [0.644, 2.048, 10.402], [3.358, 3.548, 11.226], [9.574, 1.588, 8.452], [8.782, 0.261, 10.46], [6.951, 3.991, 9.879], [9.371, 5.105, 11.437], [5.88, 4.195, 11.062], [1.025, 2.388, 5.779], [9.637, 4.157, 6.527], [4.038, 8.484, 5.988], [7.383, 0.137, 8.403], [5.687, 0.768, 6.594], [4.856, 8.269, 10.898], [4.412, 4.748, 11.609], [10.064, 6.291, 10.594], [10.448, 8.305, 9.069], [4.63, 1.015, 9.77], [8.403, 4.45, 10.361], [1.365, 6.654, 7.717], [8.922, 6.267, 8.148], [8.118, 8.068, 9.973], [2.385, 7.922, 9.996], [2.509, 8.99, 6.094], [9.723, 8.81, 11.951], [2.26, 10.498, 5.569], [3.224, 1.048, 10.631], [4.19, 7.248, 8.365], [8.236, 1.189, 9.271], [9.948, 6.637, 5.801], [6.011, 10.142, 7.735], [7.526, 5.428, 6.107], [3.931, 7.329, 9.954], [5.747, 3.474, 6.509], [6.808, 5.61, 14.761], [4.978, 2.168, 7.048], [8.417, 5.563, 12.65], [10.479, 4.054, 11.965], [4.911, 2.234, 8.692], [9.001, 5.64, 6.656], [6.319, 7.294, 12.906], [5.216, 6.1, 6.469], [1.629, 1.094, 7.993], [0.271, 2.465, 11.941], [0.963, 3.523, 8.156], [5.818, 8.629, 12.16], [9.339, 7.17, 9.42], [5.564, 0.832, 12.65], [3.138, 2.135, 11.901], [7.527, 6.48, 13.608], [3.961, 5.861, 10.515], [4.277, 5.178, 13.107], [1.696, 2.02, 12.647], [6.573, 4.87, 8.562], [2.074, 9.091, 7.647], [6.854, 1.36, 13.5], [5.7, 0.998, 11.006], [9.623, 1.543, 12.592], [4.258, 1.748, 13.007], [8.531, 9.271, 11.058], [6.244, 4.941, 6.955], [4.938, 7.596, 6.997], [1.471, 7.997, 8.642], [6.199, 8.6, 7.269], [1.042, 6.544, 6.118], [1.518, 5.007, 5.834], [0.704, 3.779, 6.554], [10.41, 9.912, 20.179], [4.924, 3.109, 20.004], [6.908, 6.892, 22.49], [10.408, 4.369, 22.3], [6.847, 4.005, 20.158], [8.657, 5.777, 22.782], [8.653, 9.656, 24.236], [7.423, 10.436, 18.227], [6.907, 4.368, 22.298], [10.297, 0.756, 18.747], [3.407, 6.891, 22.491], [8.552, 0.355, 20.667], [5.157, 5.778, 22.782], [1.656, 0.529, 22.768], [8.66, 7.217, 24.302], [8.587, 5.509, 20.665], [10.406, 1.648, 22.482], [5.248, 10.604, 20.683], [5.16, 5.534, 20.651], [6.835, 5.399, 18.671], [3.404, 5.662, 18.643], [5.154, 9.657, 24.24], [5.157, 7.216, 24.305], [3.814, 9.245, 16.137], [6.904, 9.62, 22.286], [5.155, 4.403, 24.251], [10.407, 6.894, 22.48], [5.155, 1.961, 24.296], [10.407, 9.623, 22.284], [6.908, 8.366, 23.872], [5.087, 6.907, 19.069], [3.549, 0.781, 18.682], [3.407, 9.618, 22.286], [8.534, 6.781, 19.023], [10.391, 4.328, 20.174], [1.489, 3.11, 20.102], [8.453, 4.68, 16.747], [1.656, 5.777, 22.781], [10.407, 8.365, 23.867], [1.658, 4.403, 24.253], [1.656, 1.96, 24.299], [1.669, 5.64, 20.664], [3.407, 8.366, 23.873], [3.406, 1.644, 22.48], [10.429, 5.912, 18.805], [4.841, 2.376, 17.999], [10.407, 3.11, 23.88], [6.906, 3.11, 23.878], [2.104, 7.451, 17.04], [1.673, 1.656, 18.458], [8.655, 4.403, 24.254], [0.808, 5.121, 15.737], [3.405, 4.367, 22.297], [10.297, 8.867, 16.61], [10.634, 2.974, 17.658], [5.155, 0.528, 22.766], [1.652, 7.216, 24.302], [6.906, 1.644, 22.484], [8.526, 1.645, 18.217], [3.253, 4.243, 20.08], [8.656, 1.961, 24.3], [3.44, 9.812, 20.1], [5.173, 9.085, 18.626], [1.657, 8.956, 14.47], [3.507, 7.807, 19.954], [1.655, 9.656, 24.238], [1.8, 6.955, 18.939], [8.656, 0.531, 22.767], [1.411, 8.889, 19.25], [6.814, 7.673, 19.873], [6.967, 9.661, 20.061], [3.406, 3.11, 23.876], [5.327, 1.052, 16.582], [5.392, 3.988, 16.685], [8.649, 8.586, 15.782], [7.128, 9.468, 11.829], [6.792, 2.613, 18.599], [10.059, 3.923, 16.141], [1.747, 9.189, 16.235], [3.016, 3.203, 18.077], [1.673, 0.51, 16.769], [5.42, 9.743, 16.837], [9.161, 8.465, 19.722], [1.74, 0.434, 20.628], [6.617, 5.365, 16.633], [8.393, 1.822, 16.208], [3.301, 5.604, 15.404], [8.612, 1.432, 14.307], [9.841, 2.982, 14.537], [8.082, 7.258, 17.079], [1.418, 9.591, 12.096], [6.821, 9.212, 15.698], [8.643, 7.426, 14.341], [5.397, 6.789, 17.013], [9.102, 10.214, 14.639], [8.818, 3.127, 19.821], [5.044, 9.796, 13.012]]}, "run_times": ["melt and quench of 2 cells with the learned potential PET-MAD, 64 runs (169 atoms): 2,035 to 5,130 s each on 4 vCPUs (AMD EPYC, Intel Xeon).", "r²SCAN relaxation, 128 runs (169 atoms): 124 to 1,449 s each on 16 vCPUs (AMD EPYC, Intel Xeon).", "HSE06 single point, 4 runs (169 atoms): 440 to 736 s each on 16 vCPUs (AMD EPYC, Intel Xeon)."]}